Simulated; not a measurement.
{"formula": "ZrNi5B2", "space_group": "Immm", "property": "Bader charges", "method": {"name": "r²SCAN, with Bader's analysis of the density", "program": "our DFT code", "known_error": "In our tests on over 100 crystals, our DFT code's and VASP's mean charges of an element differed by 0.01 e in the median, and by about 0.3 e at most, in perchlorates, where our DFT code's match a calculation with all the electrons."}, "notes": ["A Bader charge is not an oxidation state: in a salt it's usually smaller, and in an alloy it also counts how the atoms share the space.", "Our own script averages the atoms' charges, and gives any maximum of the density on a bond between two like atoms of a non-metal or metalloid to those atoms.", "Electrons between the atoms, as in an electride, count as an atom's unless the density has a maximum there."], "structure": {"cell": {"a": 3.388, "b": 6.099, "c": 8.08}, "sites": [["Zr", "2a", 0, 0, 0], ["Ni", "2d", 0.5, 0, 0.5], ["Ni", "8l", 0, 0.1926, 0.3446], ["B", "4j", 0.5, 0, 0.2514]], "relaxed_in": "r²SCAN", "starting_structure": "a calculated one from the Alexandria database"}, "values": {"mean_charges_e": {"Zr": 1.82, "Ni": -0.18, "B": -0.45}, "mean_basin_volumes_Å3": {"Zr": 12.6, "Ni": 10.8, "B": 8.3}}, "ground_state": {"method": "r²SCAN", "program": "our DFT code", "energy_above_hull_meV_per_atom": 24, "magnetic_order": "none"}, "run_times": {"this_property": ["Our DFT code, r²SCAN single point with Bader charges (8 atoms, 1,152 k-points): 33 s on 4 vCPUs (AMD EPYC)."]}}